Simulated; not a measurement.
{"formula": "NiTiO3", "space_group": "R-3", "property": "core-level shift in X-ray photoemission", "of": {"line": "Ti 2p", "reference": "titanium, in space group 194"}, "method": {"name": "r²SCAN without a U or spin–orbit coupling, with a core electron taken out of one atom in a supercell of 80 atoms, and the valence electrons relaxed (ΔSCF). Our own script subtracts the reference crystal's result", "program": "VASP 6.6.1, with our DFT code and pydefect 0.10.1 for a charged supercell's images", "known_error": "Our only tests on magnets were ten lines of Fe, Co, Ni, NiO, Co₃Sn₂S₂, CuBi₂O₄ and VN (to which r²SCAN gives moments), of which divalent Cu's lay 1.5 eV below the measured one, and the others from 0.7 below to 0.4 above, while in ionic oxides without moments most lines were about 1 eV too high."}, "notes": ["The hole leaves the supercell charged. The screening part includes a correction of +0.37 eV for its periodic images, with the electrons' permittivity of 5.4 to 6.3 that our DFT code gives in PBEsol+U.", "Counted from the valence band's top, as the known error's measurements of such crystals are too, a shift tells as much of that top as of the atom's charge. Counted from the Fermi level, as most spectra are, the line would lie higher by up to that top's real distance from the conduction band. The top is r²SCAN's, whose error differs between kinds of state, so a small shift between two crystals with unlike tops may be the functional's.", "A positive shift is a higher binding energy than the reference's. The initial-state part is from the level's depth in the ground state, and the screening part is positive where the hole is screened less well than in the reference. Satellites, vibrations and surfaces are left out.", "The level's depth is from the crystal's own cell, and the screening part from two runs of the supercell with the same settings, with the hole and without. There the hole's atom is a species of its own, and the others may have softer PAW files.", "The reference was calculated at its measured structure.", "The remaining notes are on the crystal's structure and ground state.", "In our tests on oxides of divalent Mn or Ni, the gap in r²SCAN with a U was mostly too narrow, by up to 1.8 eV.", "r²SCAN+U can choose the wrong magnetic order, or give one to a crystal that really has none."], "structure": {"cell": {"a": 5.042, "c": 13.798}, "sites": [["Ni", "6c", 0, 0, 0.1496], ["Ti", "6c", 0, 0, 0.356], ["O", "18f", 0.0157, 0.7015, 0.2533]], "relaxed_in": "r²SCAN+U (U = 2.4 eV on Ni and 1.4 eV on Ti)", "starting_structure": "a measured one from the Crystallography Open Database"}, "values": {"binding_energy_from_the_valence_band_top_eV": 455.43, "binding_energy_shift_eV": 1.63, "initial_state_part_eV": 0.15, "screening_part_eV": 1.48, "counted_from": "the valence band's top", "reference_counted_from": "the Fermi level"}, "ground_state": {"method": "r²SCAN+U", "program": "our DFT code", "energy_above_hull_meV_per_atom": 0, "magnetic_order": "antiferromagnetic"}, "notes_on_the_results": {"notes": ["The spins were started in the crystal's antiferromagnetic order, but without its U. The reference, titanium, is calculated with no moments allowed, so any shift includes what the moments themselves do."]}, "run_times": {"this_property": ["Our DFT code, PBEsol+U DFPT permittivity and Born charges with their ground state (20 atoms, 108 k-points, spin-polarised): 4.1 min on 16 vCPUs (AMD EPYC).", "pydefect, image-charge correction: 2 s on 4 vCPUs (AMD EPYC).", "Its runs, timed or not, include those on its reference."]}}